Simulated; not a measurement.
{"formula": "Sr2Hf7O16", "space_group": "R-3", "property": "elastic stiffness", "method": {"name": "r²SCAN, from the stresses under strains of about 1% with the atoms relaxed, at 0 K", "program": "dft", "known_error": "In our tests of r²SCAN on semiconductors and insulators without moments, the bulk modulus was typically 6% from the measured one (167 crystals), and the shear modulus 4%, mostly too high (57)."}, "notes": ["The constants are the independent ones, in Voigt's notation, with x along a and y in the plane of a and b.", "The first three moduli are a polycrystal's, as Hill's means of Reuss's and Voigt's bounds, and they give the sound speeds and the Debye temperature. The hydrostatic bulk modulus is a single crystal's, in the limit of zero pressure. The minimum conductivity is Cahill's estimate of what vibrations alone would carry in the same solid fully disordered, at high temperature, and isn't the crystal's.", "An elastically stable crystal can still have unstable vibrations.", "The values leave out spin–orbit coupling.", "The remaining notes are on the crystal's structure and ground state.", "The gap in r²SCAN is typically 20 to 30% too narrow, by our tests."], "values": {"bulk_modulus_GPa": 197, "shear_modulus_GPa": 98.0, "young_modulus_GPa": 252, "poisson_ratio": 0.29, "elastically_stable": true, "elastic_constants_GPa": {"C11": 319, "C12": 141, "C13": 128, "C33": 343, "C44": 107, "C14": 1.1, "C15": 16.3}, "density_g_per_cm3": 8.92, "hydrostatic_bulk_modulus_GPa": 197, "bulk_modulus_bounds_GPa": [197, 197], "shear_modulus_bounds_GPa": [96.5, 99.6], "universal_anisotropy_index": 0.16, "bulk_over_shear_modulus": 2.01, "young_moduli_along_x_y_z_GPa": [235, 235, 271], "linear_compressibilities_along_x_y_z_per_TPa": [1.71, 1.71, 1.64], "longitudinal_sound_speed_km_per_s": 6.07, "transverse_sound_speed_km_per_s": 3.32, "mean_sound_speed_km_per_s": 3.7, "debye_temperature_K": 474, "minimum_lattice_thermal_conductivity_W_per_m_K": 1.3}, "structure": {"cell": {"a": 6.376, "c": 26.664}, "sites": [["Sr", "6c", 0, 0, 0.3337], ["Hf", "3a", 0, 0, 0], ["Hf", "18f", 0.0022, 0.3703, 0.8848], ["O", "6c", 0, 0, 0.2362], ["O", "6c", 0, 0, 0.4296], ["O", "18f", 0.0053, 0.2785, 0.9574], ["O", "18f", 0.0129, 0.2864, 0.1367]], "relaxed_in": "r²SCAN", "starting_structure": "a calculated one from the Materials Project"}, "ground_state": {"method": "r²SCAN", "program": "dft", "energy_above_hull_meV_per_atom": 4, "magnetic_order": "none"}, "run_times": {"this_property": ["r²SCAN relaxation in a fixed cell for the elastic constants (25 atoms, 81 k-points, 4 steps): 40 s on 16 vCPUs (Intel Xeon).", "r²SCAN relaxation in a fixed cell for the elastic constants, 2 runs (25 atoms, 81 k-points): 34 s (3 steps) and 2.5 min (5 steps) on 4 vCPUs (Intel Xeon 6975P-C).", "r²SCAN relaxation in a fixed cell for the elastic constants, 2 runs (25 atoms, 81 k-points, 5 steps): 4 s each on one H100 GPU.", "Together these used 23 vCPU-minutes and 9 s of an H100."]}}